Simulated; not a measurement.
{"formula": "Pd2Ge", "space_group": "P4/nmm", "property": "plasma frequency and Fermi velocity", "method": {"name": "r²SCAN", "program": "The DFT code and BoltzTraP2 26.3.1", "known_error": "In our tests on 28 metals, its plasma frequencies missed the measured ones by 13% in the median and were mostly too high, most of all in the magnets Fe and FeSn, at 1.7 and 2.6 times the measured."}, "notes": ["BoltzTraP2 interpolated the bands from 196 irreducible k-points. The sums over the Fermi surface are at 300 K, without spin–orbit coupling. The plasma frequency is Drude's, unscreened. All electrons are taken to have one mean free path λ, which isn't calculated. Correlations that make electrons heavier are left out."], "structure": {"origin_choice": 2, "cell": {"a": 3.806, "c": 6.412}, "sites": [["Pd", "2a", 0.75, 0.25, 0], ["Pd", "2c", 0.25, 0.25, 0.3661], ["Ge", "2c", 0.25, 0.25, 0.7414]], "relaxed_in": "r²SCAN", "starting_structure": "a calculated one from the Alexandria database"}, "values": {"plasma_frequency_eV": 3.27, "rms_fermi_velocity_1e5_m_per_s": 5.74, "resistivity_times_mean_free_path_1e-16_ohm_m2": 30.2, "lowest_plasma_frequency_eV": 2.83, "highest_plasma_frequency_eV": 3.47, "resistivity_times_mean_free_path_along_best_axis_1e-16_ohm_m2": 26.0, "resistivity_times_mean_free_path_along_worst_axis_1e-16_ohm_m2": 45.0}, "ground_state": {"method": "r²SCAN", "program": "dft", "energy_above_hull_meV_per_atom": 47, "magnetic_order": "none"}, "notes_on_the_results": {"notes": ["The plasma frequency is 3.47 eV in the ab plane and 2.83 along c, with a root mean square of 3.27. On their own k-mesh, these sums have 0.19 states per eV and atom at the Fermi level.", "The resistivity times λ is 26.0 × 10⁻¹⁶ Ω m² in the ab plane and 45.0 along c, with a harmonic mean of 30.2.", "The remaining notes are on the crystal's structure and ground state.", "The crystal lies 47 meV per atom above another structure of this formula, one from the Materials Project in space group P-62m."]}, "run_times": {"this_property": ["r²SCAN single point with band energies, 3 runs (6 atoms, 486 k-points): from 13 s (bands at 84 k-points) to 22 s (bands at 320 k-points) on 4 vCPUs (AMD EPYC), summing to 53 s.", "BoltzTraP2, band interpolation and Boltzmann transport, 2 runs (6 atoms, 4 bands): 7 s (84 irreducible k-points) and 7 s (196 irreducible k-points) on 4 vCPUs (AMD EPYC).", "Together these used 4.5 vCPU-minutes."]}}